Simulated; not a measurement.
{"formula": "ZnC2O4N4H6", "space_group": "Pc", "property": "relaxed structure and formation energy", "method": {"name": "r²SCAN+rVV10", "program": "dft", "known_error": "On molecular and organic crystals with hydrogen in our tests, none with a Hubbard U, it put 14 formation energies 0.1 eV per atom below their measured enthalpies, and made volumes 5% too small, on average. Its competing phases and elements may have used any of our builds. Put on one zero, their energies agreed within 0.13 meV per atom in nine of ten, but about one magnetic run in fifty ended in another state."}, "notes": ["The hull is built from a list of measured and predicted phases of these elements, in the same method. Most of those were relaxed by a learned potential and then loosely by DFT, which in a few left the potential's cell as it was.", "The formation energy leaves out zero-point energy, which matters with so much hydrogen, and in our tests those of compounds rich in N–H bonds lay 0.06 to 0.19 eV per atom below their measured enthalpies.", "A label such as C1 counts that element's sites, in the structure's order.", "The formation energy is relative to hcp Zn, graphite, O₂ molecules, N₂ molecules and H₂ molecules.", "Our list of phases has no other structure of this formula, so none was compared.", "The gap in r²SCAN+rVV10 is typically 20 to 30% too narrow, by our tests."], "values": {"formation_energy_eV_per_atom": -0.693, "energy_above_hull_meV_per_atom": 122, "cohesive_energy_eV_per_atom": 4.32, "band_gap_eV": 5.53, "gap_is_direct": false, "least_direct_gap_eV": 5.62, "density_g_per_cm3": 2.58, "volume_Å3_per_atom": 8.17, "magnetic_order": "none", "dimensions_of_bonding": 1, "is_polar": true, "nearest_neighbours_Å": {"N–H": 1.02, "C–O": 1.26, "Zn–O": 2.03}, "neighbours": {"Zn": "3 O (1 at 2.03, 1 at 2.06 and 1 at 2.07 Å) and 2 N at 2.06 Å [ZnO₃N₂ square pyramid]", "C1 and C2": "2 O at 1.26 to 1.28 Å and 1 N at 1.36 to 1.38 Å", "O1, O2 and O4": "1 C at 1.27 to 1.28 Å and 1 Zn at 2.03 to 2.07 Å (C–O–Zn 112 to 113°)", "O3": "1 C at 1.26 Å", "N1 and N4": "2 H at 1.02 to 1.03 Å (109 to 110° apart), 1 N at 1.41 Å and 1 Zn at 2.06 Å (N–N–Zn 107°)", "N2 and N3": "1 H at 1.02 Å, 1 C at 1.36 to 1.38 Å and 1 N at 1.41 Å (C–N–N 118 to 119°)", "H1, H2, H3 and H6": "1 N at 1.02 to 1.03 Å, facing 1 O at 1.90 to 1.96 Å (N–H···O 157 to 172°)", "H4": "1 N at 1.02 Å, facing 1 O at 2.09 Å (N–H···O 160°)", "H5": "1 N at 1.02 Å, facing 1 O at 2.49 Å (N–H···O 144°)"}, "lowest_mixture_of_other_formulas": [{"formula": "NH4CH2O2N", "space_group": "Ibam", "share_of_atoms": 0.539, "formation_energy_eV_per_atom": -0.731, "structure_is_from": "the Materials Project"}, {"formula": "ZnCO3", "space_group": "R-3c", "share_of_atoms": 0.196, "formation_energy_eV_per_atom": -1.623, "structure_is_from": "the Materials Project"}, {"formula": "C3H6N6", "space_group": "P2_1/c", "share_of_atoms": 0.147, "formation_energy_eV_per_atom": -0.23}, {"formula": "N2", "space_group": "P4_2/mnm", "share_of_atoms": 0.078, "formation_energy_eV_per_atom": -0.047, "structure_is_from": "the Materials Project"}, {"formula": "ZnO", "space_group": "P6_3mc", "share_of_atoms": 0.039, "formation_energy_eV_per_atom": -1.665, "structure_is_from": "the Materials Project"}], "energy_above_that_mixture_meV_per_atom": 122}, "measured": ["Measured at an unlisted temperature: a = 6.870 Å, b = 5.080 Å, c = 9.100 Å and β = 111.20° (Bigoli et al., Acta Crystallographica B 27, 2453, 1971; COD 2106178). The relaxed volume is 6.2% smaller. In the measured cell, the relaxed fractional coordinates put every atom but H within 0.12 Å of its measured place, and every H within 0.70 Å. A measured place of H is often rough, above all where it was found with X-rays, which hardly see H and put it too near the atom that it is bonded to.", "Measured: volume 8.71 Å³/atom (diffraction)."], "structure": {"cell": {"a": 6.518, "b": 5.007, "c": 8.949, "beta": 108.02}, "sites": [["Zn", "2a", -0.0094, 0.2176, 0.005], ["C", "2a", 0.1756, 0.1063, 0.325], ["C", "2a", 0.6937, 0.39, 0.7241], ["O", "2a", 0.0279, 0.0092, 0.2106], ["O", "2a", 0.236, 0.0008, 0.4616], ["O", "2a", 0.603, 0.4956, 0.0956], ["O", "2a", 0.8584, 0.4817, 0.8302], ["N", "2a", 0.1935, 0.4741, 0.1624], ["N", "2a", 0.2816, 0.3298, 0.3028], ["N", "2a", 0.6017, 0.1583, 0.7565], ["N", "2a", 0.713, 0.01, 0.8905], ["H", "2a", 0.1211, 0.3549, 0.6843], ["H", "2a", 0.3175, 0.4777, 0.6198], ["H", "2a", 0.3854, 0.4229, 0.398], ["H", "2a", 0.4932, 0.0611, 0.6664], ["H", "2a", 0.6165, 0.0125, 0.4599], ["H", "2a", 0.7542, 0.1749, 0.3588]], "relaxed_in": "r²SCAN+rVV10", "before_relaxation": {"source": "a measured one from the Crystallography Open Database", "space_group": "Pc", "cell": {"a": 6.87, "b": 5.08, "c": 9.1, "beta": 111.2}, "sites": [["Zn", "2a", 0, 0.2061, 0], ["C", "2a", 0.1731, 0.1092, 0.3265], ["C", "2a", 0.7008, 0.3797, 0.7162], ["O", "2a", 0.0302, 0.0122, 0.2056], ["O", "2a", 0.2261, 0.0081, 0.46], ["O", "2a", 0.5905, 0.4904, 0.0979], ["O", "2a", 0.8584, 0.472, 0.8282], ["N", "2a", 0.1935, 0.467, 0.1642], ["N", "2a", 0.2757, 0.3283, 0.31], ["N", "2a", 0.6111, 0.1542, 0.7472], ["N", "2a", 0.7236, 0.0084, 0.8801], ["H", "2a", 0.075, 0.4333, 0.69], ["H", "2a", 0.2417, 0.4, 0.63], ["H", "2a", 0.3667, 0.4133, 0.4083], ["H", "2a", 0.525, 0.0433, 0.6775], ["H", "2a", 0.6267, 0.05, 0.4383], ["H", "2a", 0.7833, 0.1567, 0.35]]}}, "notes_on_the_results": {"notes": ["DFT reaches this structure both by itself and after a learned potential has taken the relaxation's first steps. No distortion of lower symmetry was looked for, except any that an order of spins or orbitals brings, so the crystal may be unstable against one.", "Its volume ends 6% smaller than in the measured structure from which it began. The calculation leaves out thermal and zero-point expansion.", "Through its 3 O and 2 N, Zn shares corners with 3 C. Through its 2 O and 1 N, C1 shares corners with 2 Zn. Through its 2 O and 1 N, C2 shares a corner with 1 Zn.", "The strongest bonds, judged by their lengths, form chains, and the shortest contact between those is O–H at 1.90 Å. Between atoms other than H it is O–N at 2.91 Å.", "The relaxed crystal is itself among the listed phases, one from the Materials Project, and the Materials Project or the COD lists a sample in its space group.", "No moments survive from a start with parallel spins.", "The band gap is indirect, from the zone-boundary point k = (0.5, 0, 0) to a point near k = (0.07, 0, −0.33). The least direct gap lies at a point near k = (0, 0, 0.42). Here k is in the reciprocal axes of the conventional cell."]}, "run_times": {"relaxation_and_ground_state": ["The learned potential PET-MAD, first guess at the structure, which DFT may not use (34 atoms): 17 s on 4 vCPUs (Intel Xeon).", "r²SCAN+rVV10 single point, 2 runs (34 atoms, 36 k-points, spin-polarised): 14 to 15 s each on 16 vCPUs (AMD EPYC).", "r²SCAN+rVV10 relaxation, 5 runs (34 atoms): from 10 s (36 k-points, 2 steps) to 28 s (36 k-points, 12 steps) on 16 vCPUs (AMD EPYC), summing to 98 s.", "r²SCAN+rVV10 single point with band energies, 2 runs (34 atoms, 36 k-points): 15 s (bands at 37 k-points) and 22 s (bands at 98 k-points) on 16 vCPUs (AMD EPYC).", "Together these used 45 vCPU-minutes."]}}